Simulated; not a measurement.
{"material": "amorphous SiO₂ on GaAs", "family": "amorphous insulators on silicon, germanium and other cubic channels", "design": {"channel": "GaAs", "host": "Si", "guest": null, "share": 0.3, "nitrogen": 0}, "what": "one periodic stack of amorphous SiO₂ and GaAs(001), with two interfaces", "formula": "Ga48As40O110Si49", "method": "A stack is periodic, with two abrupt interfaces on GaAs(001), and has no native oxide, interlayer, hydrogen or fixed charge. Both of the channel's faces end in Ga. The insulator has just enough extra anions to take the electrons of the faces' cut bonds. The insulator was melted and quenched between the faces by the learned potential PET-MAD, with every mass set to 25 u, under restraints that keep the channel whole, its back bonds free of anions, the anions apart and the film unpolarised. Then r²SCAN relaxed it for up to about eight steps at one k-point, with the channel's inner planes held, and lined up the two sides by the potentials at their atoms. The insulator's edges are medians over 6 cells of the glass alone, which PET-MAD quenched and r²SCAN relaxed. They are from PBE0 with 1/ε∞ of exact exchange, in one snapshot of PET-MAD's zero-point and 300 K vibrations. The channel's edges are HSE06's at r²SCAN's lattice, with the valence edge raised as spin–orbit coupling raises r²SCAN's. The code is our DFT code, but for the channel's lattice and spin–orbit shift and the glass's ε∞, which are VASP's.", "check_against_measurements": {"summary": "This method failed its check, against internal photoemission from one group on 12 channels and photoemission from seven groups on silicon. Between channels, a change in the insulator's conduction edge over the channel's valence edge was 0.68 eV off (root mean square), where 0.5 was allowed and predicting no change gives 0.70. A change of insulator was 0.69 eV off for electrons, against 0.64, and 0.87 for holes, against 0.92. Without silica, both were about twice as far off as predicting no change. Against internal photoemission, the conduction edges of insulators other than silica lay 0.5 eV too low on silicon, on average, and 0.5 eV too high on germanium. Barriers for holes were 0.7 eV too high on average, and Al₂O₃'s and HfO₂'s on silicon 0.9 to 2.3 eV too high. Nine of the alloy channels weren't compared, SiGe among them. The channel's gap, which the barrier for electrons subtracts, is unchecked, as are the density, the permittivity and the bonds.", "properties": {}}, "caveats": ["The potential feels no long-range field, and it sets where the ions near the interface end up, and so the interface's dipole. Melting eight pairs again in r²SCAN moved their mean barriers by up to 0.7 eV, and the standard errors leave that out.", "A stack has a gap if r²SCAN gives it over 0.3 eV at its one k-point. The others are averaged in, and the mean is unsound if they are the majority.", "By our own rule, a cell is partly crystallised if its cations' strongest Bragg peak is over half a perfect crystal's. Glassy ones have 0.15 to 0.4 of it, and some lie between.", "The hybrid's gaps of these glasses can miss those of real films by about 2 eV either way. Silica's is 9.9 eV against a measured 8.9 (Afanas'ev and Stesmans, 2000)."], "this_stack": {"electron_barrier_ev": 1.763, "hole_barrier_ev": 6.835, "r2scan_gap_at_one_k_point_ev": 1.7}, "mean_of_all_stacks": {"electron_barrier_ev": 3.263, "hole_barrier_ev": 5.335, "percent_with_a_gap": 100.0}, "partly_crystallised": false, "strongest_bragg_peak_of_the_cations": 0.2, "mean_atom_of_the_channel_faces": {"bonds_to_insulator_anions": 1.938, "bonds_to_insulator_cations": 0.062, "bonds_along_the_face": 0.0, "share_with_under_four_bonds": 0.125}, "largest_force_left_ev_angstrom": 0.092, "quench_ps": 13.8, "structure_from_learned_potential": {"lattice_angstrom": [[11.336, 0.0, 0.0], [0.0, 11.336, 0.0], [0.0, 0.0, 34.359]], "sites_fractional": [["Ga", 0.0379, 0.0228, 0.411], ["Ga", 0.2702, 0.2354, 0.4224], ["Ga", 0.008, 0.5181, 0.4209], ["Ga", 0.2053, 0.7421, 0.4127], ["Ga", 0.5165, 0.0309, 0.4143], ["Ga", 0.7504, 0.236, 0.4071], ["Ga", 0.5262, 0.5461, 0.4096], ["Ga", 0.7294, 0.7458, 0.4069], ["As", 0.1345, 0.3773, 0.3812], ["As", 0.3859, 0.1399, 0.3702], ["As", 0.1166, 0.8757, 0.3666], ["As", 0.3641, 0.6347, 0.3724], ["As", 0.6279, 0.3822, 0.3729], ["As", 0.8884, 0.1235, 0.3689], ["As", 0.6127, 0.8838, 0.3697], ["As", 0.8779, 0.6234, 0.3729], ["Ga", 0.0082, 0.2594, 0.3317], ["Ga", 0.2569, 0.0043, 0.3306], ["Ga", 0.994, 0.7458, 0.3287], ["Ga", 0.2508, 0.4977, 0.3328], ["Ga", 0.5075, 0.2592, 0.3292], ["Ga", 0.751, 0.9985, 0.3302], ["Ga", 0.4926, 0.7545, 0.3302], ["Ga", 0.755, 0.5003, 0.3308], ["As", 0.125, 0.125, 0.2887], ["As", 0.375, 0.375, 0.2887], ["As", 0.125, 0.625, 0.2887], ["As", 0.375, 0.875, 0.2887], ["As", 0.625, 0.125, 0.2887], ["As", 0.875, 0.375, 0.2887], ["As", 0.625, 0.625, 0.2887], ["As", 0.875, 0.875, 0.2887], ["Ga", 0.0, 0.0, 0.2475], ["Ga", 0.25, 0.25, 0.2475], ["Ga", 0.0, 0.5, 0.2475], ["Ga", 0.25, 0.75, 0.2475], ["Ga", 0.5, 0.0, 0.2475], ["Ga", 0.75, 0.25, 0.2475], ["Ga", 0.5, 0.5, 0.2475], ["Ga", 0.75, 0.75, 0.2475], ["As", 0.125, 0.375, 0.2062], ["As", 0.375, 0.125, 0.2062], ["As", 0.125, 0.875, 0.2062], ["As", 0.375, 0.625, 0.2062], ["As", 0.625, 0.375, 0.2062], ["As", 0.875, 0.125, 0.2062], ["As", 0.625, 0.875, 0.2062], ["As", 0.875, 0.625, 0.2062], ["Ga", 0.0, 0.25, 0.165], ["Ga", 0.25, 0.0, 0.165], ["Ga", 0.0, 0.75, 0.165], ["Ga", 0.25, 0.5, 0.165], ["Ga", 0.5, 0.25, 0.165], ["Ga", 0.75, 0.0, 0.165], ["Ga", 0.5, 0.75, 0.165], ["Ga", 0.75, 0.5, 0.165], ["As", 0.125, 0.125, 0.1237], ["As", 0.375, 0.375, 0.1237], ["As", 0.125, 0.625, 0.1237], ["As", 0.375, 0.875, 0.1237], ["As", 0.625, 0.125, 0.1237], ["As", 0.875, 0.375, 0.1237], ["As", 0.625, 0.625, 0.1237], ["As", 0.875, 0.875, 0.1237], ["Ga", 0.0008, 0.003, 0.0831], ["Ga", 0.2483, 0.254, 0.0819], ["Ga", 0.0084, 0.4913, 0.0842], ["Ga", 0.252, 0.754, 0.0818], ["Ga", 0.5019, 0.9951, 0.0806], ["Ga", 0.7474, 0.2529, 0.0828], ["Ga", 0.4922, 0.5096, 0.0806], ["Ga", 0.7463, 0.7516, 0.0841], ["As", 0.1341, 0.3845, 0.0379], ["As", 0.3729, 0.1283, 0.0395], ["As", 0.132, 0.893, 0.0402], ["As", 0.377, 0.6445, 0.0398], ["As", 0.6441, 0.3946, 0.0407], ["As", 0.8667, 0.1176, 0.043], ["As", 0.6213, 0.8605, 0.0402], ["As", 0.884, 0.626, 0.0496], ["Ga", 0.994, 0.25, 0.0084], ["Ga", 0.2283, 0.0334, 0.9932], ["Ga", 0.0024, 0.7533, 0.0088], ["Ga", 0.219, 0.5712, 0.9978], ["Ga", 0.4943, 0.2801, 0.0106], ["Ga", 0.7634, 0.9664, 0.0012], ["Ga", 0.5331, 0.737, 0.9828], ["Ga", 0.7994, 0.5088, 0.9985], ["O", 0.5822, 0.5909, 0.8104], ["Si", 0.0048, 0.4213, 0.7743], ["O", 0.4236, 0.9041, 0.6944], ["Si", 0.0936, 0.2816, 0.5587], ["Si", 0.7946, 0.748, 0.9502], ["O", 0.1972, 0.2596, 0.5283], ["O", 0.7893, 0.9533, 0.653], ["O", 0.8249, 0.9588, 0.7803], ["Si", 0.3461, 0.4755, 0.8733], ["O", 0.28, 0.6518, 0.7968], ["Si", 0.6949, 0.9214, 0.7674], ["O", 0.2394, 0.3827, 0.8791], ["Si", 0.447, 0.5955, 0.6119], ["Si", 0.0598, 0.0226, 0.5895], ["Si", 0.2336, 0.6932, 0.8402], ["O", 0.6611, 0.7924, 0.9532], ["O", 0.5511, 0.7983, 0.5558], ["O", 0.8871, 0.377, 0.9773], ["O", 0.868, 0.832, 0.9837], ["O", 0.0742, 0.6621, 0.4471], ["Si", 0.0331, 0.1194, 0.9303], ["Si", 0.2033, 0.8834, 0.5272], ["O", 0.1255, 0.7711, 0.5137], ["O", 0.2829, 0.5984, 0.7202], ["O", 0.6555, 0.2006, 0.8979], ["O", 0.2223, 0.0212, 0.7018], ["O", 0.923, 0.8975, 0.8467], ["Si", 0.4502, 0.509, 0.4927], ["Si", 0.4653, 0.0537, 0.7929], ["O", 0.9176, 0.2055, 0.9306], ["O", 0.0716, 0.6829, 0.7644], ["Si", 0.9581, 0.4475, 0.6921], ["O", 0.6303, 0.3401, 0.5708], ["O", 0.9872, 0.9841, 0.4585], ["O", 0.7954, 0.3838, 0.9021], ["O", 0.9426, 0.2966, 0.7812], ["O", 0.8016, 0.1422, 0.6953], ["Si", 0.5394, 0.2308, 0.6662], ["Si", 0.6051, 0.7901, 0.5988], ["Si", 0.7193, 0.3011, 0.872], ["Si", 0.085, 0.8116, 0.7474], ["O", 0.9068, 0.7955, 0.492], ["O", 0.4541, 0.4578, 0.6015], ["Si", 0.4199, 0.9467, 0.9374], ["O", 0.5793, 0.0774, 0.6686], ["Si", 0.8543, 0.8739, 0.6196], ["O", 0.5305, 0.4073, 0.7707], ["O", 0.2279, 0.4501, 0.6627], ["Si", 0.7296, 0.1387, 0.4754], ["O", 0.9734, 0.5886, 0.5149], ["O", 0.8586, 0.7923, 0.91], ["O", 0.1945, 0.079, 0.4293], ["Si", 0.9435, 0.965, 0.8063], ["O", 0.5687, 0.4373, 0.5054], ["Si", 0.1163, 0.3194, 0.8871], ["O", 0.6336, 0.3797, 0.8434], ["Si", 0.534, 0.279, 0.7513], ["O", 0.533, 0.0319, 0.9281], ["O", 0.8357, 0.3859, 0.7054], ["Si", 0.0125, 0.708, 0.6714], ["O", 0.9229, 0.5341, 0.7917], ["O", 0.8246, 0.2241, 0.4544], ["O", 0.4143, 0.0149, 0.4547], ["O", 0.0833, 0.1217, 0.9756], ["O", 0.4151, 0.0162, 0.8348], ["Si", 0.6699, 0.3554, 0.5248], ["O", 0.2996, 0.0206, 0.9462], ["O", 0.2616, 0.8471, 0.4463], ["O", 0.4569, 0.6468, 0.5061], ["O", 0.0136, 0.3709, 0.657], ["O", 0.9818, 0.0976, 0.8155], ["O", 0.7785, 0.0114, 0.4908], ["O", 0.4805, 0.2477, 0.6248], ["Si", 0.93, 0.4517, 0.5074], ["Si", 0.5424, 0.4536, 0.8161], ["O", 0.4288, 0.8545, 0.9726], ["Si", 0.318, 0.9414, 0.724], ["O", 0.6738, 0.2534, 0.7436], ["O", 0.8119, 0.2356, 0.8425], ["O", 0.372, 0.9976, 0.762], ["Si", 0.4943, 0.33, 0.5847], ["O", 0.5384, 0.8903, 0.6265], ["Si", 0.1496, 0.3453, 0.6441], ["O", 0.0924, 0.6528, 0.9818], ["O", 0.2068, 0.2243, 0.6619], ["O", 0.2952, 0.522, 0.9548], ["O", 0.5748, 0.661, 0.617], ["O", 0.1323, 0.1858, 0.9041], ["O", 0.7925, 0.4256, 0.5188], ["Si", 0.0187, 0.705, 0.4915], ["O", 0.1182, 0.0309, 0.6333], ["O", 0.1482, 0.6712, 0.6616], ["O", 0.0385, 0.3009, 0.8479], ["O", 0.0321, 0.3975, 0.9161], ["O", 0.9424, 0.5872, 0.6826], ["O", 0.5965, 0.0032, 0.7873], ["O", 0.4513, 0.4712, 0.9044], ["Si", 0.9408, 0.231, 0.8235], ["O", 0.9857, 0.9943, 0.9138], ["O", 0.9577, 0.4311, 0.462], ["O", 0.0427, 0.4337, 0.7293], ["O", 0.4477, 0.3526, 0.9682], ["Si", 0.4288, 0.7353, 0.5411], ["O", 0.3368, 0.4491, 0.5145], ["O", 0.147, 0.9358, 0.5669], ["O", 0.3394, 0.2565, 0.4704], ["O", 0.295, 0.6104, 0.8714], ["O", 0.8093, 0.6084, 0.9569], ["Si", 0.7241, 0.0271, 0.6852], ["O", 0.4112, 0.8723, 0.8968], ["O", 0.6357, 0.6409, 0.4305], ["O", 0.2644, 0.8318, 0.8421], ["O", 0.9306, 0.962, 0.5933], ["O", 0.6629, 0.2987, 0.668], ["Si", 0.4695, 0.9731, 0.6557], ["O", 0.6864, 0.9444, 0.7205], ["O", 0.0413, 0.1535, 0.5721], ["Si", 0.2571, 0.5844, 0.6736], ["Si", 0.3971, 0.882, 0.8515], ["Si", 0.6681, 0.0726, 0.9207], ["Si", 0.8667, 0.9152, 0.4683], ["O", 0.0477, 0.911, 0.7777], ["Si", 0.224, 0.084, 0.6584], ["Si", 0.9041, 0.3494, 0.9307], ["O", 0.4291, 0.4934, 0.4474], ["O", 0.7544, 0.9937, 0.8917], ["Si", 0.7511, 0.2744, 0.7046], ["O", 0.9986, 0.3664, 0.5386], ["O", 0.4579, 0.7186, 0.7565], ["Si", 0.5499, 0.7199, 0.7944], ["O", 0.4725, 0.1921, 0.7826], ["O", 0.4153, 0.2703, 0.5507], ["O", 0.9408, 0.7737, 0.6375], ["O", 0.5257, 0.5798, 0.9693], ["O", 0.4098, 0.4452, 0.8322], ["O", 0.3756, 0.6616, 0.5779], ["Si", 0.3204, 0.6858, 0.7542], ["O", 0.0232, 0.8106, 0.7055], ["O", 0.4901, 0.7975, 0.8283], ["O", 0.6397, 0.1224, 0.4364], ["O", 0.2417, 0.8191, 0.7404], ["O", 0.0906, 0.6724, 0.8396], ["O", 0.2165, 0.9972, 0.4995], ["O", 0.745, 0.8131, 0.5975], ["O", 0.8008, 0.8708, 0.4301], ["O", 0.472, 0.2566, 0.7075], ["O", 0.3367, 0.8382, 0.5333], ["Si", 0.8787, 0.9215, 0.8916], ["Si", 0.4324, 0.4862, 0.9516], ["Si", 0.0493, 0.5986, 0.8022], ["O", 0.3573, 0.0499, 0.6417], ["Si", 0.2763, 0.9844, 0.4567], ["O", 0.6668, 0.7854, 0.7777], ["O", 0.6695, 0.2187, 0.5094], ["O", 0.1511, 0.3427, 0.5976], ["Si", 0.3241, 0.3057, 0.5142], ["O", 0.1209, 0.4723, 0.7976], ["O", 0.7304, 0.073, 0.9628], ["O", 0.3774, 0.6203, 0.6523]]}, "structure_after_r2scan": {"lattice_angstrom": [[11.336, 0.0, 0.0], [0.0, 11.336, 0.0], [0.0, 0.0, 34.359]], "sites_fractional": [["Ga", 0.0307, 0.01, 0.4132], ["Ga", 0.2585, 0.2262, 0.4208], ["Ga", 0.9889, 0.5193, 0.4254], ["Ga", 0.2516, 0.7599, 0.3997], ["Ga", 0.51, 0.0247, 0.4133], ["Ga", 0.7501, 0.2293, 0.4065], ["Ga", 0.5315, 0.5327, 0.4106], ["Ga", 0.7248, 0.7381, 0.4082], ["As", 0.1259, 0.3774, 0.3838], ["As", 0.3813, 0.1365, 0.3698], ["As", 0.1147, 0.8754, 0.365], ["As", 0.3802, 0.6235, 0.3688], ["As", 0.6299, 0.3758, 0.3727], ["As", 0.889, 0.1173, 0.3696], ["As", 0.6121, 0.8794, 0.3705], ["As", 0.8723, 0.6199, 0.3729], ["Ga", 0.0069, 0.2579, 0.3325], ["Ga", 0.2546, 0.0046, 0.3294], ["Ga", 0.9905, 0.7407, 0.3287], ["Ga", 0.2449, 0.4927, 0.3328], ["Ga", 0.5052, 0.2565, 0.3291], ["Ga", 0.7489, 0.996, 0.3305], ["Ga", 0.4985, 0.7542, 0.3281], ["Ga", 0.753, 0.4985, 0.3302], ["As", 0.125, 0.125, 0.2887], ["As", 0.375, 0.375, 0.2887], ["As", 0.125, 0.625, 0.2887], ["As", 0.375, 0.875, 0.2887], ["As", 0.625, 0.125, 0.2887], ["As", 0.875, 0.375, 0.2887], ["As", 0.625, 0.625, 0.2887], ["As", 0.875, 0.875, 0.2887], ["Ga", 0.0, 0.0, 0.2475], ["Ga", 0.25, 0.25, 0.2475], ["Ga", 0.0, 0.5, 0.2475], ["Ga", 0.25, 0.75, 0.2475], ["Ga", 0.5, 0.0, 0.2475], ["Ga", 0.75, 0.25, 0.2475], ["Ga", 0.5, 0.5, 0.2475], ["Ga", 0.75, 0.75, 0.2475], ["As", 0.125, 0.375, 0.2062], ["As", 0.375, 0.125, 0.2062], ["As", 0.125, 0.875, 0.2062], ["As", 0.375, 0.625, 0.2062], ["As", 0.625, 0.375, 0.2062], ["As", 0.875, 0.125, 0.2062], ["As", 0.625, 0.875, 0.2062], ["As", 0.875, 0.625, 0.2062], ["Ga", 0.0, 0.25, 0.165], ["Ga", 0.25, 0.0, 0.165], ["Ga", 0.0, 0.75, 0.165], ["Ga", 0.25, 0.5, 0.165], ["Ga", 0.5, 0.25, 0.165], ["Ga", 0.75, 0.0, 0.165], ["Ga", 0.5, 0.75, 0.165], ["Ga", 0.75, 0.5, 0.165], ["As", 0.125, 0.125, 0.1237], ["As", 0.375, 0.375, 0.1237], ["As", 0.125, 0.625, 0.1237], ["As", 0.375, 0.875, 0.1237], ["As", 0.625, 0.125, 0.1237], ["As", 0.875, 0.375, 0.1237], ["As", 0.625, 0.625, 0.1237], ["As", 0.875, 0.875, 0.1237], ["Ga", 0.0002, 0.0022, 0.0826], ["Ga", 0.2484, 0.2533, 0.0816], ["Ga", 0.007, 0.492, 0.0841], ["Ga", 0.2529, 0.7533, 0.0813], ["Ga", 0.5013, 0.9949, 0.0808], ["Ga", 0.7484, 0.2506, 0.0826], ["Ga", 0.4932, 0.5083, 0.0808], ["Ga", 0.7453, 0.752, 0.0839], ["As", 0.1306, 0.3824, 0.0371], ["As", 0.3699, 0.1248, 0.0386], ["As", 0.1294, 0.8892, 0.0395], ["As", 0.3757, 0.638, 0.0386], ["As", 0.6422, 0.3911, 0.0402], ["As", 0.8621, 0.1119, 0.0414], ["As", 0.6153, 0.8565, 0.0398], ["As", 0.8804, 0.6231, 0.0488], ["Ga", 0.9892, 0.2466, 0.0083], ["Ga", 0.2238, 0.0293, 0.9927], ["Ga", 0.0011, 0.7476, 0.0081], ["Ga", 0.214, 0.5606, 0.9974], ["Ga", 0.4922, 0.2756, 0.0104], ["Ga", 0.7576, 0.9587, 0.0002], ["Ga", 0.5247, 0.7258, 0.9833], ["Ga", 0.7946, 0.5014, 0.9984], ["O", 0.5629, 0.5738, 0.8085], ["Si", 0.9877, 0.4008, 0.7705], ["O", 0.4009, 0.8768, 0.6898], ["Si", 0.0739, 0.2701, 0.5575], ["Si", 0.7891, 0.7387, 0.9505], ["O", 0.1719, 0.2479, 0.5252], ["O", 0.762, 0.9196, 0.6544], ["O", 0.8086, 0.937, 0.78], ["Si", 0.333, 0.4592, 0.8722], ["O", 0.2581, 0.6326, 0.7944], ["Si", 0.6758, 0.9064, 0.7686], ["O", 0.2254, 0.3675, 0.8774], ["Si", 0.43, 0.5745, 0.6102], ["Si", 0.0346, 0.0119, 0.5889], ["Si", 0.2134, 0.6733, 0.8382], ["O", 0.6551, 0.7803, 0.9539], ["O", 0.5316, 0.7727, 0.5522], ["O", 0.8806, 0.3672, 0.9757], ["O", 0.8636, 0.8251, 0.9826], ["O", 0.0193, 0.659, 0.4521], ["Si", 0.0223, 0.1074, 0.9298], ["Si", 0.1822, 0.8689, 0.5269], ["O", 0.106, 0.7553, 0.5149], ["O", 0.2634, 0.5819, 0.7176], ["O", 0.6437, 0.1837, 0.8948], ["O", 0.2063, 0.0029, 0.7004], ["O", 0.9176, 0.8801, 0.8457], ["Si", 0.4283, 0.4963, 0.4907], ["Si", 0.4479, 0.0343, 0.7913], ["O", 0.9055, 0.1921, 0.9292], ["O", 0.0494, 0.6659, 0.7628], ["Si", 0.9382, 0.427, 0.6876], ["O", 0.6077, 0.3194, 0.571], ["O", 0.9761, 0.9753, 0.4608], ["O", 0.7811, 0.3687, 0.9008], ["O", 0.9294, 0.2748, 0.7777], ["O", 0.7798, 0.1204, 0.6908], ["Si", 0.5159, 0.2084, 0.6639], ["Si", 0.5859, 0.7688, 0.595], ["Si", 0.707, 0.2864, 0.8702], ["Si", 0.0655, 0.793, 0.7451], ["O", 0.886, 0.8015, 0.5013], ["O", 0.4354, 0.4346, 0.6044], ["Si", 0.4087, 0.9339, 0.9351], ["O", 0.5558, 0.0536, 0.6667], ["Si", 0.8316, 0.8557, 0.6182], ["O", 0.5147, 0.3873, 0.769], ["O", 0.2118, 0.4313, 0.6617], ["Si", 0.7156, 0.1356, 0.4746], ["O", 0.9401, 0.5835, 0.5213], ["O", 0.8501, 0.7793, 0.9091], ["O", 0.1877, 0.0681, 0.4295], ["Si", 0.9294, 0.9469, 0.805], ["O", 0.5452, 0.4369, 0.5104], ["Si", 0.1019, 0.3041, 0.8845], ["O", 0.6203, 0.3636, 0.8413], ["Si", 0.5157, 0.2597, 0.749], ["O", 0.5251, 0.008, 0.9211], ["O", 0.8158, 0.3635, 0.6999], ["Si", 0.9929, 0.6884, 0.6681], ["O", 0.9063, 0.5107, 0.7894], ["O", 0.8136, 0.221, 0.4557], ["O", 0.409, 0.0049, 0.4542], ["O", 0.076, 0.1137, 0.9743], ["O", 0.3855, 0.9988, 0.8315], ["Si", 0.6467, 0.3466, 0.5253], ["O", 0.2965, 0.0166, 0.9458], ["O", 0.2588, 0.8358, 0.4446], ["O", 0.4207, 0.6374, 0.5006], ["O", 0.9982, 0.3505, 0.6534], ["O", 0.9661, 0.0804, 0.8131], ["O", 0.7648, 0.0116, 0.4922], ["O", 0.4558, 0.2217, 0.6227], ["Si", 0.9075, 0.446, 0.5105], ["Si", 0.5265, 0.4353, 0.8144], ["O", 0.4216, 0.8418, 0.9697], ["Si", 0.3023, 0.9196, 0.7211], ["O", 0.6548, 0.2337, 0.7398], ["O", 0.8008, 0.2243, 0.8403], ["O", 0.3685, 0.972, 0.7574], ["Si", 0.4712, 0.3102, 0.584], ["O", 0.517, 0.8705, 0.622], ["Si", 0.1359, 0.3266, 0.642], ["O", 0.094, 0.6505, 0.9805], ["O", 0.1901, 0.2055, 0.6608], ["O", 0.2888, 0.5067, 0.9545], ["O", 0.5574, 0.6412, 0.6148], ["O", 0.1183, 0.1717, 0.9016], ["O", 0.7703, 0.4146, 0.5215], ["Si", 0.9864, 0.6981, 0.4961], ["O", 0.0956, 0.0142, 0.6326], ["O", 0.1284, 0.6513, 0.6586], ["O", 0.0294, 0.2844, 0.844], ["O", 0.016, 0.3838, 0.912], ["O", 0.922, 0.567, 0.6784], ["O", 0.5823, 0.9887, 0.7909], ["O", 0.4393, 0.4573, 0.9024], ["Si", 0.9286, 0.2146, 0.821], ["O", 0.9776, 0.9812, 0.9129], ["O", 0.9404, 0.425, 0.4656], ["O", 0.0206, 0.4149, 0.7252], ["O", 0.4497, 0.3417, 0.9662], ["Si", 0.4044, 0.7163, 0.5388], ["O", 0.3129, 0.4354, 0.5109], ["O", 0.1188, 0.928, 0.5647], ["O", 0.3252, 0.2395, 0.4698], ["O", 0.2807, 0.5937, 0.8688], ["O", 0.8074, 0.5992, 0.9565], ["Si", 0.6999, 0.0046, 0.6842], ["O", 0.3811, 0.8597, 0.8949], ["O", 0.6342, 0.6314, 0.433], ["O", 0.2394, 0.8129, 0.8392], ["O", 0.9043, 0.9539, 0.5949], ["O", 0.6394, 0.2761, 0.6644], ["Si", 0.447, 0.9493, 0.6517], ["O", 0.6608, 0.9346, 0.7222], ["O", 0.0189, 0.1442, 0.5726], ["Si", 0.2386, 0.5669, 0.671], ["Si", 0.3704, 0.8657, 0.8496], ["Si", 0.6588, 0.0557, 0.9177], ["Si", 0.8534, 0.9111, 0.472], ["O", 0.0307, 0.895, 0.7746], ["Si", 0.2041, 0.0649, 0.6568], ["Si", 0.891, 0.3357, 0.9294], ["O", 0.4268, 0.4721, 0.4453], ["O", 0.7494, 0.9811, 0.8888], ["Si", 0.7301, 0.253, 0.7002], ["O", 0.9774, 0.3602, 0.5417], ["O", 0.4383, 0.6991, 0.755], ["Si", 0.5281, 0.703, 0.7935], ["O", 0.454, 0.1719, 0.7799], ["O", 0.3889, 0.2582, 0.5499], ["O", 0.9217, 0.756, 0.6346], ["O", 0.5194, 0.571, 0.9656], ["O", 0.3943, 0.4263, 0.8306], ["O", 0.3612, 0.6311, 0.5743], ["Si", 0.3013, 0.6665, 0.7522], ["O", 0.0045, 0.7888, 0.703], ["O", 0.4646, 0.7805, 0.8267], ["O", 0.6339, 0.116, 0.4343], ["O", 0.2231, 0.8003, 0.7383], ["O", 0.0716, 0.6456, 0.8379], ["O", 0.2092, 0.9791, 0.4988], ["O", 0.7251, 0.7958, 0.5944], ["O", 0.791, 0.8599, 0.4343], ["O", 0.4517, 0.2369, 0.7054], ["O", 0.3126, 0.8222, 0.5385], ["Si", 0.8723, 0.9072, 0.8906], ["Si", 0.4265, 0.4743, 0.9501], ["Si", 0.0321, 0.5763, 0.7995], ["O", 0.3349, 0.0276, 0.6389], ["Si", 0.2711, 0.9741, 0.4561], ["O", 0.6447, 0.7701, 0.7773], ["O", 0.644, 0.215, 0.5065], ["O", 0.143, 0.3249, 0.5957], ["Si", 0.3013, 0.2921, 0.5122], ["O", 0.1063, 0.4529, 0.7921], ["O", 0.7167, 0.0584, 0.9603], ["O", 0.3575, 0.6063, 0.6496]]}, "definitions": "The barrier for holes is the channel's valence edge less the insulator's, and that for electrons is the insulator's conduction edge less the channel's. By our own rule, the glass's valence edge passes over one filled level for every 20 anions, which in oxides usually puts it 0.2 to 0.7 eV under the highest, and with nitrogen can put it further. Its conduction edge passes over up to as many empty levels that are spread over fewer than ten atoms.", "run_times": ["r²SCAN and HSE06 on the channel's crystal in our DFT code (8 atoms): 46 s on 16 vCPUs (Intel Xeon).", "melt, quench and vibrations of the glass with PET-MAD, 6 runs (117 atoms): 2,438 to 2,602 s each on 4 vCPUs (AMD EPYC).", "r²SCAN relaxation of the glass in our DFT code, 6 runs (117 atoms): 114 to 294 s each on 16 vCPUs (AMD EPYC, Intel Xeon).", "levels of the glass in our DFT code, once with HSE06 and twice with dielectric-dependent PBE0, 6 runs (117 atoms): 205 to 374 s each on 16 vCPUs (AMD EPYC, Intel Xeon).", "melt and quench of the insulator on the channel with PET-MAD, 10 runs (247 atoms): 552 to 1,464 s each on 16 vCPUs (AMD EPYC, Intel Xeon).", "r²SCAN relaxation of the stack in our DFT code, 10 runs (247 atoms): 171 to 508 s each on 16 vCPUs (AMD EPYC, Intel Xeon)."]}